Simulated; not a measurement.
{"formula": "Zr3Rh5Si2", "space_group": "P4/mbm", "property": "Bader charges", "method": {"name": "r²SCAN, with Bader's analysis of the density", "program": "our DFT code", "known_error": "In our tests on over 100 crystals, our DFT code's and VASP's mean charges of an element differed by 0.01 e in the median, and by about 0.3 e at most, in perchlorates, where our DFT code's match a calculation with all the electrons."}, "notes": ["Sites are numbered by element in the order of the structure's list, and are given only where an element's atoms differ by 0.05 e or more.", "A Bader charge is not an oxidation state: in a salt it's usually smaller, and in an alloy it also counts how the atoms share the space.", "Our own script averages the atoms' charges, and gives any maximum of the density on a bond between two like atoms of a non-metal or metalloid to those atoms.", "Electrons between the atoms, as in an electride, count as an atom's unless the density has a maximum there."], "values": {"mean_charges_e": {"Zr": 1.73, "Rh": -1.16, "Si": 0.31}, "charges_of_unlike_sites_e": {"Rh1": -1.07, "Rh2": -1.18}, "mean_basin_volumes_Å3": {"Zr": 13.3, "Rh": 19.2, "Si": 11.5}}, "structure": {"cell": {"a": 9.355, "c": 3.636}, "sites": [["Zr", "2a", 0, 0, 0], ["Zr", "4g", 0.173, 0.673, 0], ["Rh", "2c", 0, 0.5, 0.5], ["Rh", "8j", 0.0697, 0.2129, 0.5], ["Si", "4g", 0.376, 0.876, 0]], "relaxed_in": "r²SCAN", "starting_structure": "a calculated one from the Alexandria database"}, "ground_state": {"method": "r²SCAN", "program": "our DFT code", "energy_above_hull_meV_per_atom": 79, "magnetic_order": "none"}, "run_times": {"this_property": ["Our DFT code, r²SCAN single point with Bader charges (20 atoms, 288 k-points): 43 s on 16 vCPUs (Intel Xeon)."]}}